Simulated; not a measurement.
{"formula": "KGdMgSe3", "space_group": "Cmcm", "property": "Mössbauer parameters", "of": {"nucleus": "155Gd"}, "method": {"name": "r²SCAN+rVV10", "program": "dft", "known_error": "In our tests its isomer shifts missed 17 measured ones by 0.02 mm/s on average, of a range of 0.7."}, "notes": ["The parameters are for atoms at rest. Velocities are for the γ ray of 86.5 keV. The coupling is eQVzz, for the ground level's tabulated quadrupole moment Q of +1270 mb (Stone, IAEA, INDC(NDS)-0833, 2021).", "The isomer shift is against a source in SmPd₃, from the density at the nucleus by a straight line that is fitted to the measured shifts of 17 sites. Thirteen of those sites are in closely related silicides, and none is in an oxide. In our tests on three metals, Vzz was 0.4 to 1.6 times the measured one.", "Spin–orbit coupling is left out, which can move the gradients at and beside Gd. In our tests it moved some heavy elements' by next to nothing, and Bi's in Bi₂Se₃ by over half.", "The gradients are those of the magnetic state, whose order, uneven filling of the orbitals or slight distortion can give a site a gradient or an asymmetry that the structure's symmetry forbids.", "The remaining notes are on the crystal's structure and ground state.", "The gap in r²SCAN+rVV10 is typically 20 to 30% too narrow, by our tests.", "r²SCAN+rVV10 can choose the wrong magnetic order, or give one to a crystal that really has none."], "structure": {"cell": {"a": 4.232, "b": 14.442, "c": 11.182}, "sites": [["K", "4c", 0, 0.2555, 0.25], ["Gd", "4a", 0, 0, 0], ["Mg", "4c", 0, 0.5365, 0.25], ["Se", "4c", 0, 0.9335, 0.25], ["Se", "8f", 0, 0.3707, 0.5597]], "relaxed_in": "r²SCAN+rVV10", "starting_structure": "a calculated one from the Alexandria database"}, "values": {"sites": {"Gd": {"isomer_shift_mm_per_s": 0.51, "quadrupole_coupling_mm_per_s": 4.43, "Vzz_1e21_V_per_m2": 10.1, "asymmetry": 0.36, "Vzz_axis": "towards a neighbouring Se"}}}, "ground_state": {"method": "r²SCAN+rVV10", "program": "dft", "energy_above_hull_meV_per_atom": 67, "magnetic_order": "antiferromagnetic"}, "notes_on_the_results": {"notes": ["No hyperfine field is given, since in our tests at Eu and Gd its contact part was 3 to 8 times the whole measured field."]}, "run_times": {"this_property": ["r²SCAN+rVV10 single point with electric field gradients (24 atoms, 72 k-points, spin-polarised): 85 s on 16 vCPUs (Intel Xeon)."]}}